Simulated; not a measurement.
{"formula": "SrZnSn", "space_group": "P6_3/mmc", "property": "band gap", "method": {"name": "HSE06, without phonons or spin–orbit coupling", "program": "dft", "known_error": "In our tests HSE06 closed several narrow gaps, of up to 0.3 eV, and an optical one of 0.75 eV. A zero can also be false where the real crystal has a lower symmetry."}, "notes": ["The remaining notes are on the crystal's structure and ground state.", "A crystal with this formula and space group has been made, but this one began from another, predicted structure, and needn't have the same arrangement of atoms."], "structure": {"cell": {"a": 4.574, "c": 18.845}, "sites": [["Sr", "2a", 0, 0, 0], ["Sr", "2b", 0, 0, 0.25], ["Zn", "4f", "1/3", "2/3", 0.126], ["Sn", "4f", "1/3", "2/3", 0.6232]], "relaxed_in": "r²SCAN", "starting_structure": "a calculated one from the Alexandria database"}, "values": {"band_gap_eV": 0.0, "band_gap_with_spin_orbit_eV": null}, "ground_state": {"method": "r²SCAN", "program": "dft", "energy_above_hull_meV_per_atom": 19, "band_gap_eV": 0.0, "band_gap_with_spin_orbit_eV": 0.0, "magnetic_order": "none"}, "notes_on_the_results": {"notes": ["HSE06 with spin–orbit coupling wasn't run, since so plain a metal would have no gap with it either.", "The remaining notes are on the crystal's structure and ground state.", "The crystal lies 19 meV per atom above another structure of this formula, one from the Materials Project in space group P6_3/mmc too but with its atoms arranged differently."]}, "run_times": {"this_property": ["HSE06 single point (12 atoms, 72 k-points): 16 s on 16 vCPUs (AMD EPYC)."]}}